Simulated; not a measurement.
{"material": "amorphous In₃₉Zn₃₂Sn₂₉ oxide", "nominal_atomic_percent": {"In": 15.69, "O": 59.76, "Sn": 11.67, "Zn": 12.88}, "how_its_cells_were_made": "The learned potential PET-MAD-S 1.6 cooled 6 melts of about 102 atoms (starting temperature 3100 to 4000 K) at 69 to 230 K/ps, with its pressure corrected to DFT's, to 45% of their starting temperature, and then to 300 K in a few ps. VASP, in r²SCAN+rVV10 without spin, then relaxed each glass's atoms and volume at 0 K. Springs kept the hot anions from pairing. So fast a quench leaves more disorder than a real glass has, and the composition may really crystallise or unmix.", "cell": "Number 3 of 6. One cell's values scatter about the glass's.", "atoms_in_the_cell": {"In": 16, "O": 61, "Sn": 12, "Zn": 13}, "structure": {"method": "A learned potential's quench, last relaxed in r²SCAN+rVV10 by our DFT code.", "cubic_cell_side_angstrom": 10.886, "positions_angstrom": {"In": [[3.2, 7.6, 1.11], [2.86, 9.86, 9.39], [6.46, 7.76, 5.21], [4.36, 4.62, 2.35], [8.01, 6.25, 8.08], [0.4, 7.39, 10.46], [10.58, 0.42, 9.12], [4.74, 10.66, 2.48], [7.99, 0.59, 6.43], [7.17, 4.89, 3.91], [3.29, 2.19, 0.18], [8.99, 5.33, 0.77], [1.23, 4.9, 2.27], [8.49, 10.15, 3.62], [4.9, 2.61, 5.22], [3.14, 7.83, 4.22]], "O": [[5.89, 3.39, 3.08], [9.98, 10.53, 6.91], [3.64, 0.91, 9.4], [4.99, 1.08, 0.85], [8.43, 1.92, 1.09], [4.27, 8.62, 10.38], [1.52, 6.74, 8.79], [9.02, 4.12, 4.47], [8.66, 1.16, 4.44], [7.61, 9.56, 5.8], [5.66, 6.36, 3.77], [6.75, 6.92, 9.72], [5.98, 6.89, 7.09], [9.81, 2.5, 9.35], [0.35, 2.78, 3.12], [7.88, 6.09, 2.27], [4.1, 1.05, 4.0], [9.51, 10.0, 10.27], [6.69, 4.41, 8.45], [0.67, 1.04, 0.14], [9.43, 6.53, 10.05], [1.82, 8.56, 2.71], [3.15, 0.56, 6.72], [4.75, 9.04, 5.07], [7.3, 8.51, 3.45], [0.49, 3.92, 5.9], [7.41, 4.18, 0.15], [0.91, 1.12, 4.89], [1.84, 9.09, 5.61], [2.33, 0.34, 2.14], [2.98, 6.09, 2.85], [7.31, 0.82, 9.85], [2.17, 3.4, 9.59], [1.72, 9.07, 0.02], [6.91, 0.15, 2.37], [2.79, 6.45, 5.86], [9.09, 2.31, 6.69], [4.61, 3.84, 0.28], [1.84, 6.08, 0.46], [1.13, 9.67, 8.23], [5.93, 1.04, 6.33], [9.35, 4.86, 7.33], [10.86, 7.18, 6.48], [0.15, 5.97, 3.74], [3.58, 8.64, 7.7], [8.4, 6.75, 5.61], [8.62, 8.21, 8.08], [2.59, 3.23, 1.86], [4.6, 8.61, 2.37], [3.15, 3.53, 4.31], [3.78, 3.57, 6.93], [0.92, 1.56, 7.76], [6.3, 4.12, 5.73], [7.31, 8.9, 0.63], [9.88, 10.83, 2.08], [4.34, 5.89, 9.02], [10.46, 8.23, 1.35], [10.64, 4.13, 0.94], [5.18, 6.28, 1.01], [5.74, 9.82, 8.29], [10.05, 9.04, 4.45]], "Sn": [[2.27, 1.88, 3.45], [8.14, 10.79, 0.66], [6.43, 7.56, 2.0], [10.09, 5.55, 5.5], [9.38, 8.61, 6.29], [1.2, 10.82, 6.46], [10.15, 2.43, 4.82], [0.77, 10.01, 1.52], [5.82, 5.1, 10.25], [1.82, 7.72, 7.11], [4.73, 10.29, 6.6], [5.19, 7.84, 8.75]], "Zn": [[8.03, 2.63, 10.09], [10.56, 3.24, 7.69], [10.28, 1.96, 1.62], [5.5, 0.37, 9.79], [2.57, 5.29, 9.64], [8.43, 8.32, 10.02], [0.47, 3.06, 10.38], [6.57, 2.11, 1.82], [5.11, 5.01, 7.22], [10.86, 7.8, 3.22], [2.42, 4.54, 5.78], [2.82, 2.22, 7.99], [7.73, 3.66, 6.93]]}}, "density": {"method": "The volume that VASP's r²SCAN+rVV10 gave after the learned potential's quench.", "known_error": "It was 4% from the measured density (root mean square) in 45 oxide glasses and dense films.", "g_per_cm3": 6.55}, "thermal_conductivity": {"method": "Calculated by the harmonic theory of Allen and Feldman, in r²SCAN+rVV10 without spin, by our plane-wave PAW DFT code. That relaxed the cell's atoms again at its volume, to 0.003 eV/Å, and found its force constants by perturbation theory, at 500 eV and Γ. They were interpolated to 4×4×4 wavevectors, with the long-ranged forces of the Born charges. A mode's diffusivity sums its couplings to the others by the heat flux, and we gave that sum's delta function a Gaussian's standard deviation of 0.98 meV, which is four spacings of the lower half of the modes. The modes have Bose–Einstein statistics, and the structure is frozen at every temperature. Anharmonicity, the long free paths of sound waves, any electrons' heat and a film's interfaces are left out.", "known_error": "It usually reads low, and it failed its check on films. For about 55 bulk oxide glasses at room temperature, it gave a median 0.8 of the measured value, and 0.65 to 1.1 for eight in ten. About a quarter of those were measured as diffusivities, which we multiplied by our own heat capacities. For 19 oxide and nitride films the median was 0.8 too, but that range was 0.5 to 1.6, and it predicted the changes between one laboratory's films no better than assuming none. In–Zn and In–Ga–Zn oxides read 0.45 to 0.75, and no oxide of Hf or Zr could be checked. Other temperatures are nearly unchecked, and the cold values can be much lower still, as Si₃N₄'s was at 100 K.", "cautions": ["Some of these results are doubtful; see the notes after them."], "at_300_k_w_per_m_k": 0.81, "along_x_y_and_z_at_300_k_w_per_m_k": [0.786, 0.851, 0.792], "by_temperature_w_per_m_k": {"100 K": 0.445, "150 K": 0.593, "200 K": 0.694, "250 K": 0.763, "300 K": 0.81, "400 K": 0.866, "500 K": 0.896, "600 K": 0.914}, "notes_on_the_results": {"cautions": ["In this cell, the Bragg reflections are near or over our limit for a glass, so there may be some crystalline order."]}}, "dielectric_response": {"method": "Perturbation theory in r²SCAN+rVV10 by our DFT code, on a shifted 2×2×2 mesh, with the ions' part from the harmonic modes at Γ. One soft mode can dominate that part in a cell.", "known_error": "These weren't themselves checked against measurements. In 356 oxide cells both constants were a median 2% above those of a method in VASP, whose static constant erred by about 25% against measured oxides. That one was 1.6 to 1.8 times too high for five of nine films with much La or Zr, and only 0.4 to 0.6 of the four highest measured constants, those of Nb₂O₅, SrTa₂O₆, LaLuO₃ and a bismuth borate.", "electronic_dielectric_constant": 4.43, "static_dielectric_constant": 14.9, "mean_born_charges_e": {"In": 3.29, "O": -2.12, "Sn": 4.01, "Zn": 2.17}}, "notes_on_the_results": {"remarks": ["1 of the 6 melts showed Bragg peaks at first, and ended amorphous only when cooled again, faster."]}, "run_times": ["r²SCAN+rVV10 relaxation, perturbation theory with a field and Allen–Feldman sums in our DFT code (102 atoms): 760 s on 16 vCPUs (AMD EPYC)."]}